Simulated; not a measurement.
{"formula": "SrCu2GeSe4", "space_group": "Ama2", "property": "point defect", "of": {"defect": "N on Se's site", "site": ["Se", "4b", 0.25, 0.0522, 0.2451]}, "method": {"name": "DD-RSH-CAM supercell at one k-point, with the atoms held where r²SCAN left them after a search in PBEsol, and corrected for its size", "program": "VASP 6.6.1, with our DFT code for the band gap and the permittivities, and pydefect 0.10.1 for the correction", "known_error": "Four deep acceptors' levels were 0.4 to 1.2 eV deeper than measured."}, "notes": ["Only the nearest neighbours are listed, so longer bonds may be left out.", "The remaining notes are on the crystal's structure and ground state.", "r²SCAN puts Cu's and Ag's filled d levels too high, so such a compound's gap is typically 0.6 to 1.1 eV too narrow, and can close."], "caution": "Some of these results are doubtful; see the notes after them.", "values": {"host_band_gap_eV": 2.23, "stable_charges": [0, -1], "further_charges_may_be_stable": true, "transition_levels": [{"charges": "0/-1", "above_valence_band_eV": 1.06, "below_conduction_band_eV": 1.18}]}, "structure": {"cell": {"a": 10.763, "b": 10.816, "c": 6.57}, "sites": [["Sr", "4a", 0, 0, 0], ["Cu", "8c", 0.1301, 0.2189, 0.4054], ["Ge", "4b", 0.25, 0.3536, 0.903], ["Se", "4b", 0.25, 0.0522, 0.2451], ["Se", "4b", 0.25, 0.3934, 0.2587], ["Se", "8c", 0.0765, 0.2471, 0.7589]], "relaxed_in": "r²SCAN", "starting_structure": "a calculated one from the Materials Project"}, "ground_state": {"method": "r²SCAN", "program": "our DFT code", "energy_above_hull_meV_per_atom": 12, "magnetic_order": "none"}, "notes_on_the_results": {"notes": ["Charges from +1 to −1 were calculated, in a supercell of 48 atoms whose images lie 10.8 Å apart. There, at one mean-value k-point, away from Γ, VASP relaxed ten defect structures with PBEsol, and then, with r²SCAN, the best at each charge that the defect held. A relaxation stops, often at its first step in the second functional, once it is predicted to gain under 4 meV more in the first or 8 meV in the second, and that gain is counted. One that runs out of steps may have up to 50 meV left. The size correction (after Kumagai and Oba) uses a static permittivity of 11.5 to 12.7 by axis. Of three sites it is on the one that is lowest at a charge of −1, by 0.05 and 0.18 eV in PBEsol. Its other charges were started only there, and on another site its levels may differ.", "VASP then ran DD-RSH-CAM on three of the defect's structures and on the perfect cell, with the atoms held. Those are the states that were stable in r²SCAN or might become so, and the hybrid hasn't tested any other charge. The valence-band top is the perfect cell's highest level, moved by r²SCAN's step from its k-point to the true top, and the gap of 2.2 eV is DD-RSH-CAM's by our DFT code. DD-RSH-CAM's share of exact exchange falls from 100% at short range to 12% at long range, which is the inverse of the crystal's electronic permittivity, and is half way between at 0.4 Å. In our tests DD-RSH-CAM gives Cu₂O its measured gap, but makes those of CuCl, CuBr and CuI 0.5 to 0.8 eV too wide.", "As the Fermi level rises through the gap, the defect's charge goes from 0 to −1. (0/−1) lies 1.06 eV above the valence-band top and 1.18 eV below the conduction-band bottom. No positive state was found to be stable in the gap (but no starting structure put a second hole into the first one's distortion).", "Counting from the valence-band top, the study from r²SCAN's energies, in HSE06's gap of 1.7 eV, has (0/−1) at 0.34 eV. That puts (0/−1) 1.36 eV below HSE06's conduction-band bottom. That study's energy at a charge of 0 isn't plain r²SCAN's, whose self-interaction tends to spread a carrier. The trapped hole's energy is taken from its orbital, as calculated in the same structure without that carrier.", "At a charge of −1, it has 1 Ge at 1.83 Å, 2 Cu at 2.02 Å and 2 Sr at 2.85 to 2.89 Å, where Se had 1 Ge at 2.39 Å, 2 Cu at 2.45 Å and 2 Sr at 3.19 Å. At a charge of 0, with one unpaired electron and 84% of the atoms' spin on one Cu, it has 1 Ge at 1.85 Å, 2 Cu at 1.98 Å and 2 Sr at 3.01 to 3.07 Å, where Se had 1 Ge at 2.39 Å, 2 Cu at 2.45 Å and 2 Sr at 3.19 Å.", "At a charge of −1, DD-RSH-CAM leaves a force of 1.4 eV/Å, net of any in the perfect cell, on an atom, so that state might gain up to some tenths of an eV by relaxing. With self-interaction taken out, the study in r²SCAN traps a hole 0.34 eV from the valence-band top, at a charge of 0. Methods can differ by half an eV or more on such a carrier, even on one structure."]}, "run_times": {"this_property": ["Our DFT code, r²SCAN DFPT permittivity and Born charges with their ground state (16 atoms, 75 k-points, 320-point k-mesh for the density and further k-points of its own for the field's response): 3.0 min on 16 vCPUs (AMD EPYC).", "Our DFT code, RPA@r²SCAN dielectric matrix at one q-point with its ground state (16 atoms, 3 k-points, 1,595 empty bands, 150 eV screening cutoff): 55 s on 16 vCPUs (AMD EPYC).", "Our DFT code, DD-RSH-CAM single point (16 atoms, 63 k-points): 5.5 min on 16 vCPUs (Intel Xeon).", "Our DFT code, DD-RSH-CAM's screened stand-in single point with band energies (16 atoms, 63 k-points, bands at 3 k-points): 5.1 min on 16 vCPUs (AMD EPYC).", "Our DFT code, r²SCAN single point (16 atoms, 32 k-points): 11 s on 4 vCPUs (Intel Xeon 6975P-C).", "Our DFT code, HSE06 single point with band energies (16 atoms, 63 k-points, bands at 3 k-points): 6.8 min on 16 vCPUs (Intel Xeon).", "Our DFT code, r²SCAN single point with band energies (16 atoms, 63 k-points, bands at 4 k-points): 29 s on 4 vCPUs (Intel Xeon).", "Our DFT code, r²SCAN DFPT Γ-point phonons, permittivity and Born charges with their ground state (16 atoms, 75 k-points, 320-point k-mesh for the density and further k-points of its own for the field's response): 8.2 min on 16 vCPUs (AMD EPYC).", "pydefect, finite-size charge corrections, 16 runs: 2 to 3 s each on 4 vCPUs, summing to 37 s.", "Its runs, timed or not, include those on the perfect crystal, and the semilocal search for the defect's structures."]}}